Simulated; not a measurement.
{"formula": "CsK2AgBr4", "space_group": "Cmcm", "property": "relaxed structure and formation energy", "method": {"name": "r²SCAN+rVV10", "program": "dft"}, "notes": ["A learned potential took the relaxation's first steps, and DFT finished it. No distortion of lower symmetry was looked for, except any that an order of spins or orbitals brings, so the crystal may be unstable against one.", "The hull is built from a list of measured and predicted phases of these elements, in the same method. Most of those were relaxed by a learned potential and then loosely by DFT, which in a few left the potential's cell as it was.", "In our tests the cohesive energies of 22 transition metals missed by 0.4 eV per atom on average, and a compound carries its elements' errors in proportion.", "A label such as Br1 counts that element's sites, in the structure's order.", "The formation energy is relative to bcc Cs, bcc K, fcc Ag and solid Br₂.", "Our list of phases has no other structure of this formula, so none was compared.", "r²SCAN+rVV10 puts Cu's and Ag's filled d levels too high, so such a compound's gap is typically 1 to 2 eV too narrow, and can close."], "values": {"formation_energy_eV_per_atom": -1.598, "energy_above_hull_meV_per_atom": 18, "cohesive_energy_eV_per_atom": 3.06, "band_gap_eV": 3.49, "gap_is_direct": true, "least_direct_gap_eV": 3.49, "density_g_per_cm3": 3.71, "volume_Å3_per_atom": 35.76, "magnetic_order": "none", "dimensions_of_bonding": 3, "is_polar": false, "nearest_neighbours_Å": {"Ag–Br": 2.68, "K–Br": 3.19, "Cs–Br": 3.62}, "neighbours": {"Cs": "8 Br (2 at 3.62, 4 at 3.64 and 2 at 4.34 Å) and 3 Ag (1 at 4.21 and 2 at 4.29 Å) [1 more Br at 5.04 Å]", "K": "6 Br at 3.19 to 3.29 Å [KBr₆ octahedron, angles 84 to 96°]", "Ag": "4 Br (2 at 2.68 and 2 at 2.72 Å) [AgBr₄ tetrahedron, angles 101 to 117°]", "Br1": "4 K at 3.19 Å and 2 Cs at 4.34 Å", "Br2": "2 Ag at 2.72 Å (117° apart), 2 K at 3.28 Å and 2 Cs at 3.62 Å", "Br3": "1 Ag at 2.68 Å, 3 K (1 at 3.20 and 2 at 3.29 Å) and 2 Cs at 3.64 Å"}, "shortest_distances_of_other_pairs_Å": {"K–Ag": 3.89}, "lowest_mixture_of_other_formulas": [{"formula": "KBr", "space_group": "Fm-3m", "share_of_atoms": 0.5, "formation_energy_eV_per_atom": -1.979, "structure_is_from": "the Materials Project"}, {"formula": "CsAgBr2", "space_group": "Cmcm", "share_of_atoms": 0.5, "formation_energy_eV_per_atom": -1.254, "structure_is_from": "the Materials Project"}], "energy_above_that_mixture_meV_per_atom": 18}, "structure": {"cell": {"a": 4.621, "b": 15.647, "c": 15.827}, "sites": [["Cs", "4c", 0, 0.1139, 0.25], ["K", "8f", 0, 0.3698, 0.0535], ["Ag", "4c", 0, 0.8448, 0.25], ["Br", "4a", 0, 0, 0], ["Br", "4c", 0, 0.436, 0.25], ["Br", "8f", 0, 0.2641, 0.6191]], "relaxed_in": "r²SCAN+rVV10", "before_relaxation": {"source": "a calculated one from the Alexandria database", "space_group": "Cmcm", "cell": {"a": 4.699, "b": 16.073, "c": 16.367}, "sites": [["Cs", "4c", 0, 0.1127, 0.25], ["K", "8f", 0, 0.3715, 0.0515], ["Ag", "4c", 0, 0.8417, 0.25], ["Br", "4a", 0, 0, 0], ["Br", "4c", 0, 0.4321, 0.25], ["Br", "8f", 0, 0.2636, 0.621]]}}, "notes_on_the_results": {"notes": ["Through its 4 Br, Ag shares corners with 2 Ag (Ag–Br–Ag 117°). That count leaves out Cs and K.", "No moments survive from a start with parallel spins.", "The band gap is direct, at Γ."], "on_the_method": {"known_error": "On compounds with a large volume per atom in our tests, it missed measured formation enthalpies by 0.06 eV per atom and volumes by 1.7% on average. Its competing phases and elements may have used any of our builds. Put on one zero, their energies agreed within 0.13 meV per atom in nine of ten, but about one magnetic run in fifty ended in another state."}}, "run_times": {"relaxation_and_ground_state": ["The learned potential PET-MAD, first guess at the structure, which DFT may not use (16 atoms): 14 s on 4 vCPUs (AMD EPYC).", "r²SCAN+rVV10 single point (16 atoms, 20 k-points, spin-polarised): 24 s on 4 vCPUs (Intel Xeon).", "r²SCAN+rVV10 relaxation, 2 runs (16 atoms): 12 s (20 k-points, 6 steps) and 12 s (80 k-points, 2 steps) on 16 vCPUs (AMD EPYC).", "r²SCAN+rVV10 single point with band energies (16 atoms, 20 k-points, bands at 28 k-points): 8 s on 16 vCPUs (AMD EPYC).", "r²SCAN+rVV10 single point with band energies (16 atoms, 20 k-points, bands at 4 k-points): 14 s on 4 vCPUs (AMD EPYC).", "Together these used 12 vCPU-minutes."]}}